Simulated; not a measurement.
{"formula": "SbF3", "space_group": "Ama2", "property": "orbital make-up of the electronic states", "method": {"name": "r²SCAN+rVV10, with Löwdin's projections of the states", "program": "our DFT code", "known_error": "In our tests on 61 crystals, our DFT code and VASP agreed within 0.05 eV on a centre and 1 point on a share nine times in ten, but another choice of orbitals often changes a share by 10 to 60% of itself, and typically moves a centre by 0.1 eV, or by 0.3 for an early metal's d and 0.7 for a metal's p."}, "notes": ["Our DFT code projects the states on free atoms' orbitals, made orthogonal by Löwdin's method, and our own script averages over energy, so counts and shares are approximate.", "A shell's centre is the mean energy of the middle 80% of its filled states, over all its element's atoms, and its marks are the means around their 10% and 90% points. Its count includes its share of the bonds, so a formally empty shell has one too.", "What a shell has below the lowest energy that is counted, as in the 2s bands of N, O and F, is left out, so its count can be short.", "Energies are from the valence-band top, and states are counted down to −12 eV, or −17 for Sb 5s. A shell may have gaps between its marks, so its centre is a mean and needn't be a level. Weight in a distant band can pull a mark far out, and the centre too.", "The shares of the highest filled and the lowest empty state are means over any states that are degenerate with them. Those within 0.3 eV can differ, since a flatter band nearby can outweigh that state.", "The rest of the states lies in shells that aren't named, such as most elements' outer s, or in no orbital, as between the atoms.", "These states are calculated without spin–orbit coupling, which would split Sb 5p.", "The remaining notes are on the crystal's structure and ground state.", "The gap of a halide in r²SCAN+rVV10 is typically 25 to 35% too narrow, by our tests."], "structure": {"cell": {"a": 7.207, "b": 7.296, "c": 4.722}, "sites": [["Sb", "4b", 0.25, 0.2061, 0], ["F", "4b", 0.25, 0.4616, 0.1397], ["F", "8c", 0.0715, 0.2945, 0.7154]], "relaxed_in": "r²SCAN+rVV10", "starting_structure": "a measured one from the Crystallography Open Database"}, "values": {"filled_shells": {"Sb 5s": {"electrons_per_atom": 1.7, "centre_eV": -4.84, "lower_mark_eV": -8.7, "upper_mark_eV": -0.4}, "Sb 5p": {"electrons_per_atom": 1.1, "centre_eV": -3.71, "lower_mark_eV": -5.6, "upper_mark_eV": -0.5}, "F 2p": {"electrons_per_atom": 5.6, "centre_eV": -3.38, "lower_mark_eV": -5.9, "upper_mark_eV": -2.0}}, "shares_within_0.3_eV_of_the_valence_band_top_percent": {"F 2p": 43, "Sb 5s": 34, "Sb 5p": 21, "the rest": 2}, "shares_within_0.3_eV_of_the_conduction_band_bottom_percent": {"Sb 5p": 76, "F 2p": 11, "the rest": 12}, "shares_of_the_highest_filled_state_percent": {"F 2p": 37, "Sb 5s": 33, "Sb 5p": 27, "the rest": 3}, "shares_of_the_lowest_empty_state_percent": {"Sb 5p": 74, "F 2p": 12, "the rest": 14}}, "ground_state": {"method": "r²SCAN+rVV10", "program": "our DFT code", "energy_above_hull_meV_per_atom": 0, "magnetic_order": "none"}, "notes_on_the_results": {"notes": ["The remaining notes are on the crystal's structure and ground state.", "Its volume ends 7% smaller than in the measured structure from which it began. The calculation leaves out thermal and zero-point expansion."]}, "run_times": {"this_property": ["Our DFT code, r²SCAN+rVV10 single point with density of states (8 atoms, 196 k-points, 1,568-point k-mesh for the density of states): 12 s on 16 vCPUs (AMD EPYC)."]}}